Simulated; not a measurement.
{"formula": "Nb2BS", "space_group": "P6_3/mmc", "property": "optical response and colour of a metal", "method": {"name": "r²SCAN", "program": "dft", "known_error": "In our tests on 21 metals, its reflectance near 633 nm missed the measured one by 4 percentage points in the median, but by 19 to 28 in copper, TiN and AuAl₂, and in an earlier test by 38 in VN."}, "notes": ["The spectrum is that of independent particles, without local fields or spin–orbit coupling. The free electrons' damping isn't calculated, but taken as 0.1 eV. The transitions between bands are smeared by 0.1 eV, and their lifetimes, which would smooth peaks and dips, are left out.", "A reflectance is a flat surface's at normal incidence, and the colour is that of its mirror reflection in daylight. They and ε are means over polarisations. The film is free-standing and has that mean ε, and the sunlight is AM1.5G. The sphere is far smaller than the wavelength, and a value for a range is a mean over photon energy.", "The lowest plasmon is taken as the first energy at which ε₁ rises through zero with an ε₂ under 2, or under 5 if that zero is sharp. The strongest peak of energy loss can lie far higher. Over 8 eV ε₁ often grazes zero, so the plasmon can be many eV wide, and another zero could have counted. Its energy hasn't been tested against measurement."], "structure": {"cell": {"a": 3.365, "c": 11.594}, "sites": [["Nb", "4f", "1/3", "2/3", 0.6002], ["B", "2a", 0, 0, 0], ["S", "2c", "1/3", "2/3", 0.25]], "relaxed_in": "r²SCAN", "starting_structure": "a calculated one from the Materials Project"}, "values": {"unscreened_plasma_energy_of_free_electrons_eV": 4.95, "least_unscreened_plasma_energy_over_polarisations_eV": 4.22, "polarisation_of_plasmon_and_onset": "across c", "lowest_plasmon_eV": 22.43, "interband_onset_eV": null, "reflectance_percent": {"450 nm": 43, "550 nm": 42, "633 nm": 46, "650 nm": 47}, "permittivity_at_633_nm": {"ε1": 0.71, "ε2": 13}, "interband_ε2": {"0.5 eV": 32, "0.75 eV": 43, "1 eV": 43, "1.25 eV": 28, "1.5 eV": 17, "2 eV": 13, "3 eV": 12, "5 eV": 12}, "colour_CIELAB": {"L*": 71, "a*": 3, "b*": 0, "C*": 3}, "sunlight_absorbed_by_an_opaque_piece_percent": 44, "daylight_through_a_10_nm_film_percent": 33, "width_of_hyperbolic_range_eV": 0.0, "absorption_of_a_small_sphere_in_water_um2_per_um3": {"400 to 700 nm": 16, "700 to 1350 nm": 6.5}, "mean_interband_ε2_from_800_to_2500_nm": 33}, "ground_state": {"method": "r²SCAN", "program": "dft", "energy_above_hull_meV_per_atom": 0, "magnetic_order": "none"}, "notes_on_the_results": {"notes": ["The free electrons' plasma energy is 4.95 eV (5.3 across c and 4.2 along c). The plasmon is given for light polarised across c, where the crystal conducts best. That polarisation's ε₁ first rises through zero at 2.01 eV, but with an ε₂ of 12 that is too damped to count as a plasmon. The lowest zero that is sharp, or has little loss, is the plasmon at 22.43 eV.", "Up to 8 eV, the mean ε₂ of the transitions between bands has a local peak of 49 at 0.9 eV. For light polarised across c, the ε₂ of the transitions between bands is already over 1 at 0.3 eV, the lowest energy that is looked at, so no onset is given. A clear window, in which it stays under 1 just above the plasmon, is looked for only where the plasmon lies under 5 eV.", "At 633 nm, by axis, ε is −0.43 + 12i across c and 3.0 + 15i along c.", "The absorption of a small sphere of it in water has no strong, clear peak between 0.5 and 5 eV, but rises to 39 μm² per μm³ by 5 eV. The sphere's plasmon needs ε₁ near −3.5 and a small ε₂.", "From 3.99 eV to 5.12 eV, ε₁ is negative for one polarisation and positive for another, and that is the widest of several such stretches. But to count as hyperbolic it has to be larger in size than ε₂ in both, and no such range is 0.05 eV wide. Within that stretch it comes nearest at 4.32 eV, where ε is 3.5 + 14i across c and −0.93 + 11i along c."]}, "run_times": {"this_property": ["r²SCAN single point with independent-particle optics (8 atoms, 676 k-points, 56 empty bands, k·p interpolation between the k-points): 14 min on 4 vCPUs (AMD EPYC)."]}}